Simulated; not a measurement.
{"formula": "Ta3CrAl2C", "space_group": "Fd-3m", "property": "electric field gradients and quadrupole couplings", "method": {"name": "r²SCAN", "program": "dft", "known_error": "In our tests on 74 crystals, none a known magnet or with a U, 83 quadrupole couplings lay typically 10% from the measured ones, but small ones can be far off, and in four salts with nearly degenerate d orbitals Fe's Mössbauer splittings were mostly 1.6 to 3 times too large."}, "notes": ["The gradients are for atoms at rest. Vzz is the tensor's principal value of largest size. A coupling is the size of eQVzz/h, for the isotope's tabulated quadrupole moment Q (Stone, IAEA, INDC(NDS)-0833, 2021).", "Spin–orbit coupling is left out, which can move the gradients at and beside Ta. In our tests it moved some heavy elements' by next to nothing, and Bi's in Bi₂Se₃ by over half.", "The gradients are those of the magnetic state, whose order, uneven filling of the orbitals or slight distortion can give a site a gradient or an asymmetry that the structure's symmetry forbids. Where it makes a site's atoms differ, the largest is given. An NQR line leaves out the hyperfine field of that order, which would split it.", "The remaining notes are on the crystal's structure and ground state.", "r²SCAN can give a metal moments that are too large, or that the real one lacks, and can choose the wrong order."], "caution": "Some of these results are doubtful; see the notes after them.", "structure": {"origin_choice": 2, "cell": {"a": 11.682}, "sites": [["Ta", "48f", 0.4323, 0.125, 0.125], ["Cr", "16c", 0, 0, 0], ["Al", "32e", 0.2096, 0.2096, 0.2096], ["C", "16d", 0.5, 0.5, 0.5]], "relaxed_in": "r²SCAN", "starting_structure": "a guess, made by putting other elements into another crystal's structure, and relaxing or resizing it with learned potentials"}, "values": {"sites": {"Ta": {"Vzz_1e21_V_per_m2": -20.4, "asymmetry": 0.68, "isotope": "181Ta", "quadrupole_coupling_size_MHz": 1567, "highest_NQR_line_MHz": 320}, "Cr": {"Vzz_1e21_V_per_m2": 1.45, "asymmetry": 0.0, "isotope": "53Cr", "quadrupole_coupling_size_MHz": 5.26, "highest_NQR_line_MHz": 2.63}, "Al": {"Vzz_1e21_V_per_m2": 1.02, "asymmetry": 0.0, "Vzz_axis": "along ⟨111⟩", "isotope": "27Al", "quadrupole_coupling_size_MHz": 3.6, "highest_NQR_line_MHz": 1.08}, "C": {"Vzz_1e21_V_per_m2": -0.44, "asymmetry": 0.0}}}, "ground_state": {"method": "r²SCAN", "program": "dft", "energy_above_hull_meV_per_atom": 0, "magnetic_order": "ferromagnetic"}, "notes_on_the_results": {"notes": ["Among the atoms of Al, Vzz lies along 4 different directions.", "By Löwdin's projections, Al's p orbital along the axis of Vzz holds 0.80 electrons, and the two across it 0.88 each on average. These counts move charge from anions to cations, so they compare only between sites with like neighbours, and to about 0.03 electron. In our tests an imbalance of under 0.2 electron followed the gradient poorly.", "At Ta, Cr and C, a coarser mesh of k-points may change the gradient by up to a quarter, or by 0.04 × 10²¹ V/m² where it is small."]}, "run_times": {"this_property": ["r²SCAN single point with electric field gradients, 2 runs (28 atoms, spin-polarised): 26 s (5×5×5 k-mesh) and 63 s (7×7×7 k-mesh) on 16 vCPUs (Intel Xeon).", "r²SCAN single point (28 atoms, 6×6×6 k-mesh, spin-polarised): 41 s on 16 vCPUs (AMD EPYC).", "Together these used 35 vCPU-minutes."]}}